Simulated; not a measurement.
{"formula": "VCr", "space_group": "Imma", "property": "plasma frequency and Fermi velocity", "method": {"name": "r²SCAN", "program": "The DFT code and BoltzTraP2 26.3.1", "known_error": "In our tests on 28 metals, its plasma frequencies missed the measured ones by 13% in the median and were mostly too high, most of all in the magnets Fe and FeSn, at 1.7 and 2.6 times the measured."}, "notes": ["BoltzTraP2 interpolated the bands from 864 irreducible k-points. The sums over the Fermi surface are at 300 K, without spin–orbit coupling. The plasma frequency is Drude's, unscreened. All electrons are taken to have one mean free path λ, which isn't calculated. Correlations that make electrons heavier are left out.", "These are the figures of the magnetic order that is given, and can change much with that order.", "The remaining notes are on the crystal's structure and ground state.", "r²SCAN puts the magnetic metals Cr, Fe and Co too low in energy beside many of their compounds, so one that has been made can seem unstable, most of all where that element is among its competing phases.", "r²SCAN can give a metal moments that are too large, or that the real one lacks, and can choose the wrong order."], "structure": {"cell": {"a": 2.938, "b": 4.082, "c": 8.397}, "sites": [["V", "4e", 0, 0.25, 0.1196], ["Cr", "4e", 0, 0.25, 0.629]], "relaxed_in": "r²SCAN", "starting_structure": "a calculated one from the Open Quantum Materials Database"}, "values": {"plasma_frequency_eV": 5.44, "rms_fermi_velocity_1e5_m_per_s": 3.95, "resistivity_times_mean_free_path_1e-16_ohm_m2": 7.36, "lowest_plasma_frequency_eV": 4.55, "highest_plasma_frequency_eV": 6.34, "resistivity_times_mean_free_path_along_best_axis_1e-16_ohm_m2": 5.29, "resistivity_times_mean_free_path_along_worst_axis_1e-16_ohm_m2": 10.9}, "ground_state": {"method": "r²SCAN", "program": "dft", "energy_above_hull_meV_per_atom": 36, "magnetic_order": "antiferromagnetic"}, "notes_on_the_results": {"notes": ["The plasma frequency is 6.34 eV along a, 5.27 along b and 4.55 along c, with a root mean square of 5.44. On their own k-mesh, these sums have 0.91 states per eV and atom at the Fermi level.", "The resistivity times λ is 5.29 × 10⁻¹⁶ Ω m² along a, 7.91 along b and 10.9 along c, with a harmonic mean of 7.36.", "The remaining notes are on the crystal's structure and ground state.", "Another structure of this formula, one built by analogy with a form of VMn, in space group Pm-3m, lies 6 meV per atom below the crystal."]}, "run_times": {"this_property": ["r²SCAN single point with band energies, 6 runs (8 atoms, 2,160 k-points, spin-polarised): from 18 s (bands at 351 k-points) to 27 s (bands at 320 k-points) on 16 vCPUs (AMD EPYC), summing to 2.2 min.", "BoltzTraP2, band interpolation and Boltzmann transport, 3 runs (8 atoms, 16 bands): from 7 s (138 irreducible k-points) to 12 s (864 irreducible k-points) on 4 vCPUs (AMD EPYC), summing to 28 s.", "Together these used 38 vCPU-minutes."]}}